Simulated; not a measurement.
{"formula": "Cr2Co5Ni4", "space_group": "C2/m", "property": "electric field gradients and quadrupole couplings", "method": {"name": "r²SCAN", "program": "our DFT code", "known_error": "In our tests on 74 crystals, none a known magnet or with a U, 83 quadrupole couplings lay typically 10% from the measured ones, but small ones can be far off, and in four salts with nearly degenerate d orbitals Fe's Mössbauer splittings were mostly 1.6 to 3 times too large."}, "notes": ["The gradients are for atoms at rest. Vzz is the tensor's principal value of largest size. A coupling is the size of eQVzz/h, for the isotope's tabulated quadrupole moment Q (Stone, IAEA, INDC(NDS)-0833, 2021). A site's number counts its element's sites in the structure's order.", "The remaining notes are on the crystal's structure and ground state.", "r²SCAN puts the magnetic metals Cr, Fe and Co too low in energy beside many of their compounds, so one that has been made can seem unstable, most of all where that element is among its competing phases.", "A non-collinear magnetic order, of which none was calculated, may be lower.", "r²SCAN can give a metal moments that are too large, or that the real one lacks, and can choose the wrong order."], "caution": "Some of these results are doubtful; see the notes after them.", "values": {"sites": {"Cr": {"Vzz_1e21_V_per_m2": -1.07, "asymmetry": 0.32, "isotope": "53Cr", "quadrupole_coupling_size_MHz": 3.86, "highest_NQR_line_MHz": 1.96}, "Co1": {"Vzz_1e21_V_per_m2": -2.85, "asymmetry": 0.02, "Vzz_axis": "towards a neighbouring Cr", "isotope": "59Co", "quadrupole_coupling_size_MHz": 28.9, "highest_NQR_line_MHz": 6.2}, "Co2": {"Vzz_1e21_V_per_m2": -4.16, "asymmetry": 0.48, "isotope": "59Co", "quadrupole_coupling_size_MHz": 42.2, "highest_NQR_line_MHz": 8.84}, "Co3": {"Vzz_1e21_V_per_m2": 3.38, "asymmetry": 0.59, "Vzz_axis": "along b", "isotope": "59Co", "quadrupole_coupling_size_MHz": 34.3, "highest_NQR_line_MHz": 7.09}, "Ni1": {"Vzz_1e21_V_per_m2": -1.24, "asymmetry": 0.38, "isotope": "61Ni", "quadrupole_coupling_size_MHz": 4.84, "highest_NQR_line_MHz": 2.48}, "Ni2": {"Vzz_1e21_V_per_m2": -1.59, "asymmetry": 0.15, "isotope": "61Ni", "quadrupole_coupling_size_MHz": 6.21, "highest_NQR_line_MHz": 3.12}}}, "structure": {"cell": {"a": 13.131, "b": 3.337, "c": 5.799, "beta": 105.75}, "sites": [["Cr", "4i", 0.09, 0, 0.4563], ["Co", "2a", 0, 0, 0], ["Co", "4i", 0.2694, 0, 0.355], ["Co", "4i", 0.3644, 0, 0.83], ["Ni", "4i", 0.1834, 0, 0.9099], ["Ni", "4i", 0.4523, 0, 0.2656]], "relaxed_in": "r²SCAN", "starting_structure": "a calculated one from the Alexandria database"}, "ground_state": {"method": "r²SCAN", "program": "our DFT code", "energy_above_hull_meV_per_atom": 126, "magnetic_order": "ferrimagnetic"}, "notes_on_the_results": {"notes": ["By Löwdin's projections, Co1's d orbitals hold 7.72 electrons, and dxy + dx²−y² − (dxz + dyz)/2 − dz² is −0.11, with z along the axis of Vzz; Co2's d orbitals hold 7.72 electrons, and dxy + dx²−y² − (dxz + dyz)/2 − dz² is −0.12, with z along the axis of Vzz; Co3's d orbitals hold 7.74 electrons, and dxy + dx²−y² − (dxz + dyz)/2 − dz² is +0.10, with z along the axis of Vzz. These counts move charge from anions to cations, so they compare only between sites with like neighbours, and to about 0.03 electron. A positive imbalance makes Vzz more positive, but uneven p orbitals, which aren't counted, often outweigh it.", "The gradient at Ni1 and Ni2 is less sure than the known error says. In our repeats of gradients over 0.3 × 10²¹ V/m² that passed our other checks, our DFT code's and VASP's sizes differed by over a quarter at 17 of 48 sites of Ni and 12 of 44 of Ir, against 4% of all others.", "At Cr, Ni1 and Ni2, a coarser mesh of k-points may change the gradient by up to a quarter, or by 0.04 × 10²¹ V/m² where it is small.", "The gradients are those of the magnetic state, whose order, uneven filling of the orbitals or slight distortion can give a site a gradient or an asymmetry that the structure's symmetry forbids. Where it makes a site's atoms differ, the largest is given. Vzz runs from −4.16 to +3.59 at Co2, from +2.15 to +3.38 at Co3, from −1.07 to +0.57 at Cr, from −1.24 to −0.83 at Ni1 and from −1.59 to +1.13 at Ni2. An NQR line leaves out the hyperfine field of that order, which would split it.", "The remaining notes are on the crystal's structure and ground state.", "In its magnetic order, a distortion shifts atoms by up to 0.03 Å, which is averaged out in the structure that is given."]}, "run_times": {"this_property": ["Our DFT code, r²SCAN single point with electric field gradients, 2 runs (11 atoms, spin-polarised): 4.4 min (756 k-points) and 7.9 min (1,617 k-points) on 16 vCPUs (Intel Xeon).", "Our DFT code, r²SCAN single point (11 atoms, 864 k-points, spin-polarised): 8.3 min on 16 vCPUs (Intel Xeon).", "Together these used 5.5 vCPU-hours."]}}